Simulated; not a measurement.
{"formula": "RbNa2MnS4", "space_group": "I-42m", "property": "band gap", "method": {"name": "HSE06, without phonons or spin–orbit coupling", "program": "dft", "known_error": "In our tests on 44 magnetic insulators of 3d metals, HSE06 missed the measured gap, mostly an edge of absorption, by 0.7 eV on average, and was usually too wide."}, "notes": ["Whether the gap is direct is judged in the zone of the magnetic cell, which is twice as large as the crystal's primitive cell and folds its bands.", "The remaining notes are on the crystal's structure and ground state.", "r²SCAN+rVV10 can choose the wrong magnetic order, or give one to a crystal that really has none."], "values": {"band_gap_eV": 1.89, "gap_type": "indirect", "least_direct_gap_eV": 1.95}, "structure": {"cell": {"a": 7.04, "c": 8.277}, "sites": [["Rb", "2a", 0, 0, 0], ["Na", "4d", 0, 0.5, 0.25], ["Mn", "2b", 0, 0, 0.5], ["S", "8i", 0.175, 0.175, 0.3566]], "relaxed_in": "r²SCAN+rVV10", "starting_structure": "a calculated one from the Alexandria database"}, "ground_state": {"method": "r²SCAN+rVV10", "program": "dft", "energy_above_hull_meV_per_atom": 122, "band_gap_eV": 1.26, "magnetic_order": "antiferromagnetic"}, "run_times": {"this_property": ["HSE06 single point with band energies (16 atoms, 3×3×3 k-mesh, bands at 6 k-points, spin-polarised): 77 s on 16 vCPUs (Intel Xeon)."]}}